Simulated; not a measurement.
{"title": "The residual resistivity of Ru (hcp) with Sb on sites of Ru, 12.0 for each 100 of all its sites", "composition, at.%": {"Ru": 88.0, "Sb": 12.0}, "the perfect crystal": "Ru (hcp), P6_3/mmc (194)", "series": ["The residual resistivity of Ru (hcp) with Sb on sites of Ru", "The residual resistivity of Ru (hcp) with defects, about 12 for each 100 of all the crystal's sites", "The residual resistivity of metals with Sb on sites of the host, about 12 for each 100 of all the crystal's sites"], "method": "The Kubo–Greenwood formula, summed by our own script on the levels and velocities of plane-wave PAW DFT in VASP 6.6.1, in r²SCAN, PBEsol and LDA, all on structures that PBEsol relaxed at 400 eV on 2×2×2 k-points. Each method has one self-consistent run on each cell, on 8 other inequivalent k-points, at 400 eV, with a Gaussian smearing of 0.1 eV and the PBE PAW datasets Ru and Sb. The runs have no spin, and no moments were tried. A periodic cell conducts perfectly by itself, so each one's conductivity, as a mean over directions, was summed with an added scattering rate η of 0.1 to 0.5 eV (a Lorentzian's half width), and fitted to 1/(ρ + aη) + cη. The result is the cells' mean ρ, and the extrapolation is our own. The atoms are at rest, so it leaves out phonons, as well as grain boundaries, surfaces, spin–orbit coupling and localisation beyond the cell.", "structures found by": "Three supercells of different shapes each had 192 Ru sites. In each, 23 random Ru atoms were replaced by Sb. Each cell was shaken and relaxed on the learned potential PET-MAD, and PBEsol then relaxed its atoms and its cell. The disorder is frozen in, and wasn't annealed. We didn't calculate whether the crystal would hold so much, or would hold it in this form, so a real film may instead have other defects, clusters or a second phase.", "our tests": "We compared about 680 of our results with about 3 defects for each 100 sites, in PBEsol, with the dilute limit by another method and program, which they needn't match exactly. In hosts with ample carriers, about 530 defects with no spin gave a median of 0.99 times that limit, with four fifths between 0.78 and 1.22 times, and all between 0.3 and 2.5. Another 70 weak scatterers, whose limit is under 5 µΩ·cm, gave 0.8 to 2.3 times, and 34 that were run with spin 0.2 to 1.9. In semimetals and other hosts with few carriers, 46 gave 0.1 to 3.3 times. That leaves out the cases that we call unresolved and ten whose guests lay in another place, and no larger amount was compared. The functionals share these errors, so their spread is no bound on them.", "lab check": "This method narrowly passed its lab check on crystals. r²SCAN (or PBEsol, for three with moments) was off by a factor of 1.32 on average, where our limit for passing is 1.35, against the measured residual resistivities of 21 crystals with 2 to 26% of vacancies or solutes. It gave 0.6 to 1.3 times the measured value, but 3.5 times for one nitride whose perfect crystal is unstable. It put in the right order all ten pairs that differ only in amount, and whose measured values differ by over 20%. None had interstitials or exchanged atoms, and none was of NiAl, TiN, Ru, Mo, Rh or Ir.", "results": {"r²SCAN": {"the residual resistivity, in µΩ·cm": 93.9, "the same from each cell alone, µΩ·cm": [95.6, 91.0, 95.2], "the same from η of 0.2 to 0.6 eV, µΩ·cm": 93.4, "the same for the perfect crystal, which should give zero, µΩ·cm": 0.3, "states at the Fermi level, per eV and atom": 0.8, "the perfect crystal's states there": 0.83}, "PBEsol": {"the residual resistivity, in µΩ·cm": 92.1, "the same from each cell alone, µΩ·cm": [93.3, 89.4, 93.5], "the same from η of 0.2 to 0.6 eV, µΩ·cm": 91.6, "the same for the perfect crystal, which should give zero, µΩ·cm": 0.3, "states at the Fermi level, per eV and atom": 0.85, "the perfect crystal's states there": 0.85}, "LDA": {"the residual resistivity, in µΩ·cm": 90.9, "the same from each cell alone, µΩ·cm": [92.0, 88.4, 92.3], "the same from η of 0.2 to 0.6 eV, µΩ·cm": 90.4, "the same for the perfect crystal, which should give zero, µΩ·cm": 0.3, "states at the Fermi level, per eV and atom": 0.85, "the perfect crystal's states there": 0.86}}, "the methods' range, as % of their mean": 3, "the resistivity over the number of defects for each 100 of all the sites, µΩ·cm": {"r²SCAN": 7.8, "PBEsol": 7.7, "LDA": 7.6}, "each element's rough share of the states at the Fermi level within the atoms' spheres, in r²SCAN, %": {"Ru": 98, "Sb": 2}, "the relaxed cells, in PBEsol": {"density, g/cm³": 12.3, "the perfect crystal's density, g/cm³": 12.7, "swelling over the perfect crystal with as many sites, % by volume (unsure by 0.5 points or more)": 5.9, "the largest principal strain of any cell against the perfect crystal, at equal volumes, % (unsure by up to 2 points)": 0.9, "rms move of the atoms from their sites, Å": 0.11, "shortest and typical distance from an atom of the first element to the nearest of the second, Å": {"Sb–Sb": [2.83, 2.95], "Sb–Ru": [2.56, 2.63], "Ru–Ru": [2.5, 2.59]}}, "the first cell": {"vectors, Å": [[5.446, -9.474, -8.721], [10.901, 0.035, 8.688], [-5.477, -9.459, 8.684]], "atoms, Å": [["Ru", 1.36, -15.1, 1.02], ["Ru", 2.7, -15.77, 3.16], ["Ru", 1.4, -13.48, 3.35], ["Ru", 0.01, -12.64, 5.4], ["Ru", 1.32, -13.38, 7.62], ["Ru", -1.39, -10.25, 5.42], ["Ru", -0.07, -11.04, 7.57], ["Ru", -2.74, -7.91, 5.41], ["Ru", -1.41, -8.7, 7.56], ["Ru", 2.72, -17.35, 0.93], ["Ru", 4.13, -18.18, 3.1], ["Ru", 5.43, -15.65, 7.67], ["Ru", 2.71, -12.75, 1.0], ["Ru", 3.98, -13.38, 3.14], ["Ru", 2.65, -12.65, 5.47], ["Ru", 4.09, -13.35, 7.69], ["Ru", 1.29, -10.2, 1.08], ["Ru", 2.58, -11.15, 3.23], ["Ru", 1.26, -10.25, 5.45], ["Ru", 2.67, -11.04, 7.66], ["Ru", 1.29, -10.32, 9.72], ["Ru", 2.82, -10.93, 11.82], ["Ru", -0.02, -7.9, 1.08], ["Ru", 1.24, -8.69, 3.26], ["Ru", -0.04, -7.9, 5.41], ["Ru", 1.29, -8.68, 7.54], ["Ru", -0.1, -7.86, 9.68], ["Ru", 1.23, -8.68, 11.79], ["Ru", -1.39, -5.54, 5.42], ["Ru", -0.05, -6.33, 7.57], ["Ru", 4.06, -15.01, 1.04], ["Ru", 5.46, -15.83, 3.14], ["Ru", 2.73, -12.64, -3.3], ["Ru", 4.05, -13.42, -1.16], ["Ru", 6.89, -15.0, 5.45], ["Ru", 8.18, -15.62, 7.75], ["Ru", 5.35, -12.71, 1.05], ["Ru", 6.82, -13.42, 3.23], ["Ru", 6.88, -13.39, 7.73], ["Ru", 5.48, -12.58, 9.78], ["Ru", 6.81, -13.36, 11.96], ["Ru", 4.09, -10.26, -3.29], ["Ru", 5.37, -11.17, -1.23], ["Ru", 5.41, -11.0, 3.27], ["Ru", 5.51, -10.96, 7.73], ["Ru", 4.1, -10.28, 9.74], ["Ru", 5.45, -11.01, 11.92], ["Ru", 2.72, -7.86, -3.28], ["Ru", 3.95, -8.67, -1.16], ["Ru", 2.63, -7.82, 1.02], ["Ru", 2.62, -7.83, 5.49], ["Ru", 4.03, -8.63, 7.67], ["Ru", 4.21, -8.71, 11.88], ["Ru", 9.53, -18.11, 7.54], ["Ru", 1.36, -5.54, 1.11], ["Ru", 2.57, -6.25, 3.25], ["Ru", 1.3, -5.54, 5.39], ["Ru", 2.57, -6.28, 7.52], ["Ru", 6.69, -15.0, 1.0], ["Ru", 8.13, -15.63, 3.13], ["Ru", -0.03, -3.15, 1.12], ["Ru", 1.35, -3.94, 3.19], ["Ru", 5.42, -12.65, -3.36], ["Ru", 6.73, -13.44, -1.25], ["Ru", 9.53, -15.0, 9.81], ["Ru", -0.04, -15.72, 3.26], ["Ru", 8.29, -12.47, 5.43], ["Ru", 9.55, -13.32, 7.7], ["Ru", 8.13, -12.55, 9.84], ["Ru", -1.4, -13.46, 3.33], ["Ru", 6.73, -10.22, 1.15], ["Ru", 8.02, -10.98, 3.32], ["Ru", 6.87, -10.14, 5.46], ["Ru", 8.1, -10.99, 7.67], ["Ru", 6.83, -10.21, 9.84], ["Ru", 8.17, -11.0, 11.94], ["Ru", 6.79, -10.22, 14.11], ["Ru", -2.73, -10.98, 7.53], ["Ru", 5.4, -7.87, -3.26], ["Ru", 5.41, -7.8, 1.12], ["Ru", 6.84, -8.67, 3.25], ["Ru", 5.48, -7.9, 5.46], ["Ru", 6.88, -8.67, 7.64], ["Ru", 5.58, -7.87, 9.83], ["Ru", 6.84, -8.65, 11.96], ["Ru", 5.56, -7.89, 14.11], ["Ru", -4.13, -8.68, 7.61], ["Ru", 4.11, -5.53, -3.23], ["Ru", 5.41, -6.24, -1.09], ["Ru", 4.03, -5.5, 1.0], ["Ru", 3.95, -5.49, 5.35], ["Ru", 4.11, -5.57, 9.75], ["Ru", 5.47, -6.3, 11.89], ["Ru", 10.86, -15.74, 7.59], ["Ru", -2.72, -12.59, 5.36], ["Ru", 4.14, -3.96, -1.13], ["Ru", 2.72, -3.13, 1.09], ["Ru", 3.96, -3.9, 3.2], ["Ru", 2.7, -3.16, 5.4], ["Ru", 3.98, -3.94, 7.53], ["Ru", 9.52, -13.32, 3.14], ["Ru", 1.36, -0.86, 0.96], ["Ru", 2.74, -1.64, 3.19], ["Ru", 6.76, -10.37, -3.41], ["Ru", 8.02, -11.07, -1.2], ["Ru", -0.09, -17.34, 0.96], ["Ru", 11.01, -12.6, 5.38], ["Ru", 1.41, -13.51, -1.17], ["Ru", 9.38, -10.07, 1.13], ["Ru", 9.42, -10.11, 5.42], ["Ru", 9.49, -10.17, 9.83], ["Ru", -0.05, -10.99, 3.33], ["Ru", 9.46, -8.59, -1.07], ["Ru", 8.17, -7.82, 1.17], ["Ru", 9.47, -8.52, 3.29], ["Ru", 8.15, -7.81, 5.45], ["Ru", 9.52, -8.54, 7.62], ["Ru", 8.2, -7.88, 9.8], ["Ru", -1.36, -8.67, 3.27], ["Ru", 1.28, -14.98, 5.45], ["Ru", 8.18, -6.21, -0.98], ["Ru", 6.79, -5.49, 1.03], ["Ru", 8.26, -6.27, 3.26], ["Ru", 6.92, -5.48, 5.44], ["Ru", 8.27, -6.28, 7.61], ["Ru", 6.93, -5.64, 9.83], ["Ru", 8.19, -6.3, 11.96], ["Ru", 12.34, -14.99, 5.41], ["Ru", 2.71, -15.79, -1.15], ["Ru", 5.42, -3.14, 0.98], ["Ru", 5.37, -3.26, 5.4], ["Ru", 6.92, -3.9, 7.54], ["Ru", 12.39, -13.49, 3.3], ["Ru", -1.42, -10.24, 9.69], ["Ru", 5.33, -1.56, 3.12], ["Ru", 9.44, -10.32, -3.36], ["Ru", 12.37, -10.13, 5.36], ["Ru", 2.71, -11.12, -1.21], ["Ru", 10.81, -7.84, 1.19], ["Ru", 12.28, -8.53, 3.25], ["Ru", 10.91, -7.83, 5.43], ["Ru", 1.36, -8.56, -1.12], ["Ru", 9.57, -5.46, 1.11], ["Ru", 10.88, -6.26, 3.25], ["Ru", 9.58, -5.46, 5.42], ["Ru", 10.85, -6.32, 7.6], ["Ru", 9.56, -5.48, 9.78], ["Ru", -0.02, -6.33, 3.25], ["Ru", 2.74, -12.57, 9.7], ["Ru", 9.64, -3.91, 3.23], ["Ru", 8.29, -3.18, 5.49], ["Ru", 9.51, -3.91, 7.63], ["Ru", 8.29, -3.1, 9.78], ["Ru", -1.36, -3.95, 3.27], ["Ru", 8.2, -1.55, 7.6], ["Ru", 12.25, -10.28, 1.13], ["Ru", 13.7, -11.05, 3.22], ["Ru", 5.62, -17.45, 5.46], ["Ru", 13.69, -7.81, 1.18], ["Ru", 4.0, -8.71, -5.43], ["Ru", 6.81, -14.94, 9.83], ["Ru", 13.67, -6.28, 3.28], ["Ru", 12.28, -5.52, 5.34], ["Ru", 2.75, -6.34, -1.13], ["Ru", 10.91, -3.09, 5.34], ["Ru", 4.16, -10.26, 14.09], ["Ru", 10.85, -1.49, 7.59], ["Ru", 14.96, -10.21, 1.04], ["Ru", 5.35, -11.14, -5.5], ["Sb", 0.02, -12.68, 1.21], ["Sb", 4.12, -14.96, 5.39], ["Sb", 5.7, -12.57, 5.47], ["Sb", 4.0, -10.4, 0.95], ["Sb", 3.98, -10.23, 5.57], ["Sb", 3.91, -8.63, 3.22], ["Sb", 2.7, -7.88, 9.79], ["Sb", 8.25, -17.32, 5.17], ["Sb", 6.67, -8.72, -1.01], ["Sb", 5.47, -6.24, 3.31], ["Sb", 5.44, -6.27, 7.51], ["Sb", 9.62, -14.78, 5.4], ["Sb", 8.02, -12.6, 1.02], ["Sb", 6.68, -8.76, -5.64], ["Sb", 10.84, -10.87, 3.34], ["Sb", 10.88, -10.9, 7.43], ["Sb", 8.24, -7.99, -3.34], ["Sb", 6.94, -3.75, 3.22], ["Sb", 11.1, -12.88, 1.1], ["Sb", 10.65, -11.05, -1.06], ["Sb", 6.8, -0.95, 5.25], ["Sb", 12.29, -8.51, -0.9], ["Sb", 1.36, -3.94, -1.13]]}, "run_times": ["relaxations with the learned potential PET-MAD, and not DFT, 4 runs (192 atoms): 23 to 36 s each on 4 vCPUs (AMD EPYC, Intel Xeon).", "PBEsol relaxation, in VASP, 4 runs (192 atoms): 1,174 to 3,727 s each on 32 vCPUs (AMD EPYC, Intel Xeon).", "r²SCAN single point with optical matrix elements, in VASP, 6 runs (192 atoms): 1,785 to 5,221 s each on 32 vCPUs (AMD EPYC, Intel Xeon).", "PBEsol single point with optical matrix elements, in VASP, 6 runs (192 atoms): 1,512 to 2,752 s each on 32 vCPUs (AMD EPYC, Intel Xeon).", "LDA single point with optical matrix elements, in VASP, 6 runs (192 atoms): 1,938 to 3,692 s each on 32 vCPUs (AMD EPYC, Intel Xeon)."]}